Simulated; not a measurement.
{"film": "Al3Ta", "face": "Al₃Ta(110)", "precursor": "Ta((CH3)3CN)(N(CH3)2)3", "co_reactants": ["Al(CH3CH(CH2)CH3)3"], "abbreviations": {"CH3CH(CH2)CH3": "isobutyl, C4H9"}, "about": "A calculated cycle of thermal atomic layer deposition (ALD), in growth on one face of the film itself, so it says nothing of nucleation on another material. Its values are calculated, and use a measurement only where they say so. The precursor and the process may never have been tried, and volatility wasn't calculated. * marks an adsorbed species, (g) a gas and (s) a solid. Formulas show which atoms are joined, and no multiple bonds.", "caveat": "In rev-vdW-DF2's tests of this slab with Cl, CO and an adatom, a finer k-mesh than the energies' moved an energy of adsorption by up to 0.01 eV (0.7%), a wider cell (where the site was the same) by 0.01 eV (0.6%), and more held layers by 0.04 eV (2.3%), where the percentages are of those energies' mean size.", "series": ["Thermal ALD on Al₃Ta(110) with Al(CH3CH(CH2)CH3)3, in which the metal's precursor changes", "Thermal ALD on Al₃Ta(110) from Ta((CH3)3CN)(N(CH3)2)3, in which the co-reactant changes", "Thermal ALD from Ta((CH3)3CN)(N(CH3)2)3 and Al(CH3CH(CH2)CH3)3, in which the film or its face changes"], "conditions": "Ta((CH3)3CN)(N(CH3)2)3 at 10 Pa for 2 s, then Al(CH3CH(CH2)CH3)3 at 100 Pa for 10 s, each followed by 5 s in vacuum.", "method": {"slab": "The slab was cut from the crystal at rev-vdW-DF2's lattice (a = 3.846, c = 8.550 Å), and is 8.1 Å thick, with its lowest 57% of atoms held and Al outermost. In rev-vdW-DF2 it had the lowest surface energy of 23 endings of 9 low-index faces that aren't polar, each in its smallest cell, at chemical potentials midway between those of the film's equilibria with its two neighbouring solids.", "dft": "Plane-wave PAW DFT in our DFT code. Each adsorbed fragment and each step was calculated alone on a slab about 11 to 14 Å wide. Learned potentials proposed poses and paths, and rev-vdW-DF2 gave the structures and the adsorbates' harmonic vibrations. r²SCAN+rVV10, optB88-vdW and RPBE are single points on those. optB88-vdW is close kin to rev-vdW-DF2, so their agreement shows little. RPBE has no dispersion, and can leave a molecule unbound on those structures, which acts as a false barrier to its landing, so its kinetics means little for bulky precursors.", "network": "The steps were listed by rule: the loss of each ligand, the scissions of small fragments, chosen transfers of H and of ligands, and the ways to volatile products. A step outside that list may be faster. A metal complex or silane that any of our cycles doses is taken only in the pose in which it lands, even where a step makes it on the face. Some have a form that is lower by 0.2 to about 2 eV, so such a step can be far too slow. A larger ligand breaks down only by the one or two routes that a rough search with the learned potential PET-MAD found easiest, and takes H in one order. That choice matters: for one Ru precursor, adding other cycles' carbon fragments cut the growth 7 to 600 times, and the precursor's own deposition thousands of times. The co-reactant by itself runs on all this cycle's steps, which depend on the precursor's ligands, so its own deposit, and whether growth counts as self-limited, can differ greatly between cycles on one face.", "rates": "Harmonic transition-state theory, on the adsorbates' own modes less a saddle's lowest, with those under 50 cm⁻¹ raised to that, and ideal gases with their full entropy. There's no tunnelling, and equivalent paths count once. Diffusion and a molecule's landing in its adsorbed state are assumed to have no barrier. An atom joins or leaves a solid, with no barrier, as a bare adatom. On a flat face a lone one usually lies well above the solid, so the last ligand may leave more easily at a real step or island. A metal atom can also do so with one of the face's O, as at a kink, and in a further run with one halogen. Either can give etching, which may or may not be real. Where DFT's layers of a compound film's own elements, or of Al or Zn, gather into islands, atoms also pass straight between those and the solids, which can speed etching as well as growth, though a step's values are a lone adatom's. Other atoms first have to leave theirs.", "simulation": "Our own mean-field rate equations, with 15 sites a nm² and nothing fitted to measurements, ran from the clean face for up to 100 cycles. Residues can go on building up for thousands, so even a growth that isn't marked as still changing may later fall, or stop. By-products never return, one with a metal, Si or B but no C or H leaves no faster than its vapour pressure in that functional allows (where it isn't also a reactant, and the calculated solids and 100 Pa of O2 can make it up; RPBE's is often many powers of ten above the others', and can give false etching), and the face keeps its structure. In a cycle, residues stay on top and block the face, and a solid that their chemical potentials favour is only noted. The precursor was also run by itself, on the steps that all its cycles on this face share, and once more with its metal's carbides, nitrides, oxides and phosphides free to grow and one atomic layer of the film within reach. Any carbon of its own can also become graphite, with no barrier, in a third such run, and in no other. In those three its own O, and its N except on a nitride, are crowded as its other fragments are. No other solid has a surface of its own, so the model can miss the growth of an oxide that ends a real window. The cycles ended sooner only where they repeated exactly, or were very slow to integrate. Any others are marked as still changing if their deposit varied by over 5% plus 0.005 atoms a nm² in the last 30, unless they swing. A swing's mean can depend on the time steps. The metal and each calculated compound of the film's two elements can grow, with no barrier to nucleation or to mixing, though a bare metal atom reaches a compound only through its pure solid, and one atomic layer of the earlier film can react in each cycle, or in the whole of a reactant's run by itself. Many windows rest on that depth. Bare foreign adatoms that are under 1e-20 a site name no solid, unless the face also holds islands of them, or bare carbon chains.", "crowding": "A fragment's binding weakens as in DFT's layers of it, or of one with the same two or more atoms other than H, and steeply beyond the densest, which a small cell can make too sharp for a large ligand. Any other, and NH3, is raised by the layer's spreading pressure times its van der Waals footprint, and if it's volatile by at most its binding. Any attraction in DFT's layers is left out, unless single atoms gather into islands. A gas with a calculated vapour pressure counts as volatile above 1e-4 Pa, a sharp switch that can itself start or stop the growth. Only this cycle's own layers lend their curves, so another cycle on this face may crowd the same fragment differently. A molecule that may lie on top of the layer takes almost no room, so one that evaporates slowly can pile up past a layer. A metal complex's saddle is raised as its reactants are, and any other by the mean of its two sides. There are no hydrogen bonds between unlike species, so NH3 and H2O are hindered too much. In 5678 of our rev-vdW-DF2 calculations of a fragment or a saddle in a layer of another, made after this rule was chosen, the mean rise was 0.52 eV, and 0.80 eV by this rule, whose mean error was 0.50 eV (77% of the rises' mean size). 40% of those layers were of O, CO, Cl or F, and 75% on pure metals. A full layer can jam, since a step's products need their whole size in it, which can give a false lack of growth. Growth can be very sensitive to those sizes: making one residue 7% smaller cut one cycle's a hundredfold, and giving fragments that differ only in H their own sizes, in place of one, moved some onsets by over 200 K, in several functionals alike. The model also assumes that H crowds only H, that bare metal atoms crowd only each other, that a co-reactant's own O, N, halogen, Si, B, Al or Zn species crowd only each other (but for O beside a halide or oxide precursor), and that all the rest crowd each other. In DFT's layers those groups do crowd each other. The assumption stands in for a real layer's defects and for reactions on top of it, so the groups' amounts can add up to more than a real face holds. One further run has a single group. Where a layer was calculated in two cells, and its lone fragment binds more strongly in the wider one than in the narrower, that gain is left out, as is any smaller repulsion."}, "checks_against_measurements": ["This model missed our pass mark against published processes (70% of each outcome right, and temperatures within 50 K, better than guessing their median and 75% in order). So did an earlier version, whose cases guided its changes. It ran at its own doses, on flat faces, and is fitted to no case, but wasn't built blind to any. Growth counted, self-limited or not, at any temperature that the paper tried, unless one foreign solid stayed favoured. The figures are rev-vdW-DF2's. Its new cases are too few for a pass. Of 6 processes that grew the metal, it grew it in 3, but all of those are just old cases with one more dose. In 6 that grew an oxide or a nitride, it grew no metal, but nothing else either. For 7 precursors, its temperatures of decomposition were a mean 219 K from the published ones (42% of the absolute temperature; +162 K with its sign), or 120 K (23%; +40 K) if their carbon can become graphite, against 85 K for guessing their median. Many of the published ones are only upper bounds, and one is disputed. On the old cases, which are no test of the changes, it grew the metal in 19 of the 24 that did (RPBE in 4, and rev-vdW-DF2 in 2 if every adsorbate crowds every other), and wrongly in 3 of the 11 that didn't. It was off by 78 K (16%; +58 K) in 18 lowest reported temperatures of growth, against 47 K for guessing, and by 267 K (50%; +255 K) in 8 of decomposition, or 126 K (24%; +37 K) with graphite, against 86 K. Temperatures outside 50 to 650 °C count as those ends, and without graphite 9 of the 15 precursors didn't decompose below 650 °C. Most of the processes that grew the metal burn the ligands of Ru, Rh or Ir, and none confirms the model's growth from a chloride, or of a silicide or an aluminide.", "Against the tabulated enthalpies of 26 whole reactions of 12 precursors (halides, carbonyls and RuO₄), for each molecule of precursor, the mean absolute error was 1.57 eV (47% of the mean size) in rev-vdW-DF2, 1.59 (47%) in r²SCAN+rVV10, 1.94 (57%) in optB88-vdW and 1.76 (52%) in RPBE. Every one was too far uphill in every method, so the methods' spread doesn't show this error. VASP repeated three of them in all but RPBE, and was a further 0.05 to 0.36 eV uphill (2% to 13% of the error). In rev-vdW-DF2, 93 differences between them of over 0.3 eV (5.1 on average) were 15% off, and 95% had the right sign. So rev-vdW-DF2 missed our pass mark (0.5 eV and 15%). For 3 that burn two precursors' ligands, the mean absolute error was 5.53 eV (8.9% of the mean size) in rev-vdW-DF2, 4.46 (7.1%) in r²SCAN+rVV10, 5.67 (9.1%) in optB88-vdW and 4.88 (7.8%) in RPBE. So rev-vdW-DF2 missed our pass mark (the same).", "Against 15 barriers of small molecules on Ru, Rh, Ir and NiAl, derived from measurements (three are those of functionals that match molecular beams, one of them RPBE), the mean absolute error was 0.41 eV (46% of the mean size) in rev-vdW-DF2, 0.50 (55%) in r²SCAN+rVV10, 0.35 (39%) in optB88-vdW and 0.16 (18%) in RPBE. On average rev-vdW-DF2 put the 7 from the gas 0.56 eV (77%) too low, the 5 splittings on the surface 0.29 eV (31%) too low and the 3 recombinations 0.28 eV (22%) too high. In rev-vdW-DF2, 29 differences between them of over 0.2 eV (0.87 on average) were 58% off, and 86% had the right sign. So rev-vdW-DF2 missed our pass mark (0.2 eV and 25%, with differences under 50% off and 85% right in sign). RPBE met it. Trends between faces are barely tested. No measured case had a halogen, a precursor or a large ligand, or was on Mo or a silicide.", "Against 9 binding energies of H, O and small molecules on Ru, Rh and Ir, derived from measurements, the mean absolute error was 0.33 eV (29% of the mean size) in rev-vdW-DF2, 0.49 (43%) in r²SCAN+rVV10, 0.33 (29%) in optB88-vdW and 0.29 (25%) in RPBE. In rev-vdW-DF2, all of them were too strong. RPBE's error is mostly that of NH₃ and two alkanes, which it binds too weakly or not at all. In rev-vdW-DF2, 7 differences between them of over 0.2 eV (0.61 on average) were 25% off, and 100% had the right sign. So rev-vdW-DF2 missed our pass mark (0.2 eV and 25%, with differences under 50% off and 85% right in sign). Trends between faces are barely tested. No measured case had a halogen, a precursor or a large ligand, or was on Mo or a compound."], "this_network": {"fragments": 84, "steps": {"with a saddle": 123, "with no saddle on their lowest proposed path": 2, "with an estimated top": 1}, "layers": 16}, "how_steps_are_given": "All are for the bare face, and count from reactants that lie apart, so crowding changes them. A rate is the constant times each reactant's coverage, and a landing's is for one site at its dose's pressure. The lists of fastest steps rank only scissions, chosen transfers and desorption, and not additions or most other reverse steps, which may be faster.", "cycle": {"simulation": "rev-vdW-DF2's at 300 °C", "outcome": "the cycles deposit an excess of the co-reactant's metal, off the film's composition, with solid AlN favoured; the co-reactant by itself, from the clean face, goes on depositing its own metal", "its last cycle's balance for each Ta atom, to two figures, without traces but with side reactions, which an endless supply of gas can make huge": "Ta((CH3)3CN)(N(CH3)2)3(g) + 1.1e+06 Al(CH3CH(CH2)CH3)3(g) → Al3Ta(s) + 1.1e+06 Al(s) + 2.3 Al(CH3CH(CH2)CH3)2(N(CH3)2)(g) + 0.99 (CH3)3CNH2(g) + 6200 CH3CH(CH3)CH3(g) + 3.3e+06 CH3C(CH2)CH3(g) + 0.64 CH3NCH2(g) + 1.6e+06 H2(g)", "route": "One closed route along that cycle's net flows, for one unit of Al3Ta. Others run beside it, so its net reaction needn't be the balance.", "net": {"reaction": "Ta((CH3)3CN)(N(CH3)2)3(g) + 6 Al(CH3CH(CH2)CH3)3(g) → Al3Ta(s) + 3 Al(CH3CH(CH2)CH3)2(N(CH3)2)(g) + (CH3)3CNH2(g) + 5 CH3CH(CH3)CH3(g) + 7 CH3C(CH2)CH3(g)", "electronic energy, and free energy at 200, 300 and 400 °C with each gas at 1 bar, in eV": {"rev-vdW-DF2": [-7.28, -8.61, -9.92], "r²SCAN+rVV10": [-0.47, -7.21, -8.54, -9.85], "optB88-vdW": [0.24, -6.49, -7.83, -9.14], "RPBE": [-2.72, -9.46, -10.79, -12.11]}, "by_other_methods": {"about": "Enthalpy at 298 K, partly from measurement. The gases and the solid's free atoms are in each method, in Gaussians, with rev-vdW-DF2's vibrations. The atoms condense by their elements' measured enthalpies of sublimation (CRC Handbook, 2000), and a compound forms from its elements in rev-vdW-DF2. It has no spin–orbit coupling, whose lowering of a heavy atom would put deposition further downhill. No rate or simulation uses it. Against the tabulated enthalpies of 12 reductions of gaseous halides and oxides by H₂, the mean absolute error was 0.46 eV (20% of the mean size) in ωB97M-V, 0.55 (23%) in ωB97M(2) and 0.35 (15%) in CCSD(T). So ωB97M-V missed our pass mark (0.5 eV and 15%). On the 26 reactions by which the slabs' methods were checked, the mean absolute error was 0.72 eV (21% of the mean size) in ωB97M-V, 0.85 (25%) in ωB97M(2) and 0.32 (9.4%) in CCSD(T). On the 3 that burn ligands, the mean absolute error was 1.68 eV (2.7% of the mean size) in ωB97M-V, 1.68 (2.7%) in ωB97M(2) and 0.32 (2.1%) in CCSD(T) (on the 1 that gave a value). No scored case had Rh or Ir.", "enthalpy_at_25_°C_eV": {"CCSD(T)": -0.4, "ωB97M-V": -0.33, "ωB97M(2)": 0.15}}}, "doses": [{"dose": "Ta((CH3)3CN)(N(CH3)2)3", "sum": "Ta((CH3)3CN)(N(CH3)2)3(g) + 2 Ta((CH3)3CN)* → 3 Ta((CH3)3CN)(N(CH3)2)*", "steps": [{"step": "Ta((CH3)3CN)(N(CH3)2)3(g) → Ta((CH3)3CN)(N(CH3)2)3*", "rev-vdW-DF2": [-2.58, 0.0, 3.6, 3.6, 3.5], "r²SCAN+rVV10": [-2.8, 0.0, 3.6, 3.6, 3.5], "optB88-vdW": [-2.7, 0.0, 3.6, 3.6, 3.5], "RPBE": [0.32, 0.32, -10.9, -10.1, -9.5]}, {"step": "Ta((CH3)3CN)(N(CH3)2)3* → Ta((CH3)3CN)(N(CH3)2)2* + N(CH3)2*", "rev-vdW-DF2": [-0.67, 0.63, 7.3, 8.5, 9.3], "r²SCAN+rVV10": [-0.63, 0.68, 6.8, 8.0, 8.9], "optB88-vdW": [-0.63, 0.63, 7.4, 8.5, 9.3], "RPBE": [-1.12, 0.45, 9.3, 10.1, 10.7], "bonds_at_the_saddle": "Ta–N 3.28 Å", "log10_prefactor": 14.0}, {"step": "Ta((CH3)3CN)(N(CH3)2)2* → Ta((CH3)3CN)(N(CH3)2)* + N(CH3)2*", "rev-vdW-DF2": [-0.33, 0.68, 6.2, 7.5, 8.3], "r²SCAN+rVV10": [-0.29, 0.75, 5.5, 6.8, 7.8], "optB88-vdW": [-0.33, 0.63, 6.7, 7.9, 8.6], "RPBE": [-0.49, 0.74, 5.5, 6.9, 7.8], "bonds_at_the_saddle": "Ta–N 3.29 Å", "log10_prefactor": 13.4}, {"step": "Ta((CH3)3CN)* + N(CH3)2* → Ta((CH3)3CN)(N(CH3)2)*", "times": "2", "rev-vdW-DF2": [-0.66, 0.47, 8.6, 9.3, 9.9], "r²SCAN+rVV10": [-0.82, 0.47, 8.5, 9.2, 9.8], "optB88-vdW": [-0.66, 0.45, 8.8, 9.5, 10.0], "RPBE": [-0.55, 0.58, 7.4, 8.3, 9.0], "bonds_at_the_saddle": "Ta–C 3.24 Å", "log10_prefactor": 13.4}]}, {"dose": "Al(CH3CH(CH2)CH3)3", "sum": "6 Al(CH3CH(CH2)CH3)3(g) + 3 Ta((CH3)3CN)(N(CH3)2)* → Al3Ta(s) + 3 Al(CH3CH(CH2)CH3)2(N(CH3)2)(g) + 2 Ta((CH3)3CN)* + (CH3)3CNH2(g) + 5 CH3CH(CH3)CH3(g) + 7 CH3C(CH2)CH3(g)", "steps": [{"step": "Al(CH3CH(CH2)CH3)3(g) → Al(CH3CH(CH2)CH3)3*", "times": "6", "rev-vdW-DF2": [-1.21, 0.0, 4.8, 4.7, 4.7], "r²SCAN+rVV10": [-1.31, 0.0, 4.8, 4.7, 4.7], "optB88-vdW": [-1.28, 0.0, 4.8, 4.7, 4.7], "RPBE": [0.48, 0.48, -7.2, -6.1, -5.3]}, {"step": "Al(CH3CH(CH2)CH3)3* → Al(CH3CH(CH2)CH3)2* + CH3CH(CH2)CH3*", "times": "6", "rev-vdW-DF2": [-0.28, 0.03, 12.2, 12.3, 12.3], "r²SCAN+rVV10": [-0.19, 0.04, 12.1, 12.2, 12.2], "optB88-vdW": [-0.27, 0.03, 12.2, 12.2, 12.3], "RPBE": [-0.38, 0.04, 12.1, 12.1, 12.2], "bonds_at_the_saddle": "Al–C 2.57 Å", "log10_prefactor": 12.5}, {"step": "Al(CH3CH(CH2)CH3)2* → Al(CH3CH(CH2)CH3)* + CH3CH(CH2)CH3*", "times": "3", "note": "Its top isn't a converged saddle, but is held where a learned potential's was.", "rev-vdW-DF2": [0.21, 0.22, 9.9, 10.4, 10.7], "r²SCAN+rVV10": [0.28, 0.28, 9.9, 10.3, 10.6], "optB88-vdW": [0.22, 0.22, 9.9, 10.4, 10.7], "RPBE": [-0.09, 0.0, 13.0, 13.0, 12.9], "log10_prefactor": 12.3}, {"step": "Ta((CH3)3CN)(N(CH3)2)* → Ta((CH3)3CN)* + N(CH3)2*", "times": "2", "rev-vdW-DF2": [0.66, 1.13, 1.3, 3.3, 4.7], "r²SCAN+rVV10": [0.82, 1.3, -0.5, 1.8, 3.4], "optB88-vdW": [0.66, 1.1, 1.5, 3.5, 4.9], "RPBE": [0.55, 1.13, 1.2, 3.2, 4.7], "bonds_at_the_saddle": "Ta–C 3.24 Å", "log10_prefactor": 13.2}, {"step": "Ta((CH3)3CN)(N(CH3)2)* → Ta(N(CH3)2)* + (CH3)3CN*", "rev-vdW-DF2": [1.04, 1.75, -5.2, -2.0, 0.2], "r²SCAN+rVV10": [1.07, 1.89, -6.7, -3.3, -0.8], "optB88-vdW": [1.01, 1.72, -4.9, -1.8, 0.4], "RPBE": [0.87, 1.73, -5.0, -1.9, 0.4], "bonds_at_the_saddle": "Ta–N 3.40 Å", "log10_prefactor": 13.3}, {"step": "Al(CH3CH(CH2)CH3)* → Al* + CH3CH(CH2)CH3*", "times": "3", "rev-vdW-DF2": [-0.05, 0.61, 6.3, 7.4, 8.2], "r²SCAN+rVV10": [0.07, 0.7, 5.4, 6.6, 7.5], "optB88-vdW": [-0.08, 0.63, 6.1, 7.3, 8.1], "RPBE": [-0.05, 0.59, 6.5, 7.6, 8.4], "bonds_at_the_saddle": "Al–C 2.15 Å", "log10_prefactor": 12.8}, {"step": "CH3CH(CH2)CH3* → CH3C(CH2)CH3* + H*", "times": "7", "rev-vdW-DF2": [0.73, 0.95, 4.2, 5.8, 6.9], "r²SCAN+rVV10": [0.74, 1.0, 3.7, 5.4, 6.6], "optB88-vdW": [0.73, 0.94, 4.3, 5.9, 7.0], "RPBE": [0.8, 1.02, 3.5, 5.2, 6.4], "bonds_at_the_saddle": "C–H 2.03 Å", "log10_prefactor": 14.2}, {"step": "(CH3)3CN* + H* → (CH3)3CNH*", "rev-vdW-DF2": [-0.34, 0.89, 4.2, 5.8, 7.0], "r²SCAN+rVV10": [-0.4, 0.91, 3.9, 5.6, 6.7], "optB88-vdW": [-0.29, 0.96, 3.4, 5.1, 6.4], "RPBE": [-0.69, 0.61, 7.1, 8.2, 9.0], "bonds_at_the_saddle": "N–H 1.50 Å", "log10_prefactor": 13.6}, {"step": "(CH3)3CNH* + H* → (CH3)3CNH2*", "rev-vdW-DF2": [0.11, 1.3, 0.1, 2.4, 4.1], "r²SCAN+rVV10": [0.06, 1.34, -0.3, 2.1, 3.9], "optB88-vdW": [0.18, 1.37, -0.7, 1.8, 3.6], "RPBE": [-0.04, 1.25, 0.6, 2.9, 4.5], "bonds_at_the_saddle": "N–H 1.53 Å", "log10_prefactor": 13.9}, {"step": "(CH3)3CNH2* → (CH3)3CNH2(g)", "rev-vdW-DF2": [1.17, 1.17, 5.7, 7.7, 9.0], "r²SCAN+rVV10": [1.26, 1.26, 4.8, 6.9, 8.4], "optB88-vdW": [1.23, 1.23, 5.1, 7.1, 8.6], "RPBE": [0.44, 0.44, 13.0, 13.1, 13.1], "log10_prefactor": 18.0}, {"step": "CH3CH(CH2)CH3* + H* → CH3CH(CH3)CH3*", "times": "5", "rev-vdW-DF2": [-0.6, 1.07, 1.8, 3.7, 5.1], "r²SCAN+rVV10": [-0.68, 1.06, 1.8, 3.8, 5.2], "optB88-vdW": [-0.57, 1.14, 1.0, 3.1, 4.6], "RPBE": [-0.73, 1.09, 1.5, 3.5, 5.0], "bonds_at_the_saddle": "C–H 1.67 Å", "log10_prefactor": 13.1}, {"step": "CH3CH(CH3)CH3* → CH3CH(CH3)CH3(g)", "times": "5", "rev-vdW-DF2": [0.36, 0.36, 11.9, 12.4, 12.7], "r²SCAN+rVV10": [0.35, 0.35, 12.0, 12.4, 12.7], "optB88-vdW": [0.44, 0.44, 11.1, 11.7, 12.1], "RPBE": [-0.16, 0.0, 13.0, 13.1, 13.1], "log10_prefactor": 15.5}, {"step": "CH3C(CH2)CH3* → CH3C(CH2)CH3(g)", "times": "7", "rev-vdW-DF2": [0.55, 0.55, 10.7, 11.5, 12.1], "r²SCAN+rVV10": [0.59, 0.59, 10.3, 11.2, 11.8], "optB88-vdW": [0.6, 0.6, 10.1, 11.1, 11.7], "RPBE": [-0.1, 0.0, 13.0, 13.1, 13.1], "log10_prefactor": 16.4}, {"step": "Ta(N(CH3)2)* → Ta* + N(CH3)2*", "note": "Its lowest proposed path had no saddle. Any further barrier is the height of a pose on that path over the lowest one.", "rev-vdW-DF2": [0.35, 6.3, 7.4, 8.2], "r²SCAN+rVV10": [0.59, 0.75, 4.1, 5.5, 6.6], "optB88-vdW": [0.34, 6.4, 7.4, 8.2], "RPBE": [0.72, 1.01, 1.3, 3.2, 4.6], "log10_prefactor": 12.2}, {"step": "Al(CH3CH(CH2)CH3)2* + N(CH3)2* → Al(CH3CH(CH2)CH3)2(N(CH3)2)*", "times": "3", "rev-vdW-DF2": [-0.22, 0.51, 7.0, 7.9, 8.6], "r²SCAN+rVV10": [-0.32, 0.49, 7.2, 8.1, 8.7], "optB88-vdW": [-0.23, 0.52, 6.9, 7.8, 8.5], "RPBE": [0.04, 0.64, 5.6, 6.8, 7.6], "bonds_at_the_saddle": "Al–N 3.01 Å", "log10_prefactor": 12.4}, {"step": "Al(CH3CH(CH2)CH3)2(N(CH3)2)* → Al(CH3CH(CH2)CH3)2(N(CH3)2)(g)", "times": "3", "rev-vdW-DF2": [2.1, 2.1, -1.8, 2.0, 4.6], "r²SCAN+rVV10": [2.28, 2.28, -3.7, 0.4, 3.3], "optB88-vdW": [2.13, 2.13, -2.2, 1.7, 4.3], "RPBE": [0.19, 0.19, 13.0, 13.1, 13.1], "log10_prefactor": 20.4}, {"step": "Ta* → Ta(s)", "reaction_energy_eV": {"rev-vdW-DF2": -2.2, "r²SCAN+rVV10": -2.41, "optB88-vdW": -2.14, "RPBE": -2.03}}, {"step": "1/3 Ta(s) + Al* → 1/3 Al3Ta(s)", "times": "3", "reaction_energy_eV": {"rev-vdW-DF2": -0.67, "r²SCAN+rVV10": -0.83, "optB88-vdW": -0.65, "RPBE": -0.67}}]}]}, "competing_reactions": {"fastest_steps_of_each_reactant_and_ligand": {"Ta((CH3)3CN)(N(CH3)2)3*": [{"step": "Ta((CH3)3CN)(N(CH3)2)3* → Ta((CH3)3CN)(N(CH3)2)2* + N(CH3)2*", "values": "as above"}, {"step": "Ta((CH3)3CN)(N(CH3)2)3* + H* → Ta((CH3)3CN)(N(CH3)2)2* + HN(CH3)2*", "rev-vdW-DF2": [-0.64, 1.13, 3.0, 5.0, 6.5], "r²SCAN+rVV10": [-0.68, 1.23, 1.9, 4.1, 5.7], "optB88-vdW": [-0.53, 1.23, 2.0, 4.2, 5.7], "RPBE": [-1.23, 0.98, 4.6, 6.3, 7.6], "bonds_at_the_saddle": "Ta–N 3.77 Å, N–H 1.53 Å", "log10_prefactor": 14.9}, {"step": "Ta((CH3)3CN)(N(CH3)2)3* → Ta((CH3)3CN)(CH3NCH2)(N(CH3)2)2* + H*", "rev-vdW-DF2": [0.06, 1.22, 0.9, 3.0, 4.4], "r²SCAN+rVV10": [0.1, 1.35, -0.5, 1.8, 3.4], "optB88-vdW": [0.06, 1.22, 1.0, 3.0, 4.5], "RPBE": [0.14, 1.3, 0.1, 2.2, 3.8], "bonds_at_the_saddle": "C–H 2.02 Å", "log10_prefactor": 13.7}, {"step": "Ta((CH3)3CN)(N(CH3)2)3* → Ta((CH3)3CN)(N(CH3)2)3(g)", "rev-vdW-DF2": [2.58, 2.58, -3.4, 1.2, 4.4], "r²SCAN+rVV10": [2.8, 2.8, -5.8, -0.8, 2.7], "optB88-vdW": [2.7, 2.7, -4.6, 0.2, 3.5], "RPBE": [-0.32, 0.0, 13.0, 13.1, 13.1], "log10_prefactor": 23.9}], "Al(CH3CH(CH2)CH3)3*": [{"step": "Al(CH3CH(CH2)CH3)3* → Al(CH3CH(CH2)CH3)2* + CH3CH(CH2)CH3*", "values": "as above"}, {"step": "Al(CH3CH(CH2)CH3)3* → Al(CH3CH(CH2)CH3)3(g)", "rev-vdW-DF2": [1.21, 1.21, 6.9, 9.0, 10.5], "r²SCAN+rVV10": [1.31, 1.31, 5.9, 8.1, 9.7], "optB88-vdW": [1.28, 1.28, 6.2, 8.4, 9.9], "RPBE": [-0.48, 0.0, 13.0, 13.1, 13.1], "log10_prefactor": 19.6}], "(CH3)3CN*": [{"step": "(CH3)3CN* → CH3C(CH2)(CH3)N* + H*", "rev-vdW-DF2": [0.88, 1.87, -5.8, -2.6, -0.4], "r²SCAN+rVV10": [1.02, 1.98, -6.9, -3.5, -1.1], "optB88-vdW": [0.87, 1.96, -6.7, -3.4, -1.0], "RPBE": [0.98, 2.02, -7.4, -3.9, -1.5], "bonds_at_the_saddle": "C–H 1.55 Å", "log10_prefactor": 13.9}], "N(CH3)2*": [{"step": "N(CH3)2* → CH3NCH2* + H*", "rev-vdW-DF2": [0.98, 1.4, 0.0, 2.3, 4.0], "r²SCAN+rVV10": [1.06, 1.51, -1.3, 1.3, 3.1], "optB88-vdW": [0.98, 1.36, 0.3, 2.6, 4.2], "RPBE": [1.18, 1.33, 0.6, 2.9, 4.5], "bonds_at_the_saddle": "C–H 1.99 Å", "log10_prefactor": 14.6}], "CH3CH(CH2)CH3*": [{"step": "CH3CH(CH2)CH3* → CH3C(CH2)CH3* + H*", "values": "as above"}]}, "the_precursor_alone": {"about": "One dose and purge of the precursor on the clean face at 400 °C, in rev-vdW-DF2's simulation.", "gases_given_off_less_taken_up_per_nm2": {"CH3NCH2(g)": 9.3, "H2(g)": 5.9, "Ta((CH3)3CN)(N(CH3)2)3(g)": -3.2, "CH3C(CH2)CH3(g)": 2.8, "HN(CH3)2(g)": 0.23, "HCN(g)": 0.13, "CH3(g)": 0.064}, "left_on_each_nm2": {"N*": 1.8, "NH*": 1.1, "(CH3)3CN*": 0.27, "Al*": 0.24, "CCC*": 0.077, "Ta(CH3C(CH2)(CH3)N)*": 0.066}, "one_of_its_routes": "1/5 Al3Ta(s) + Ta((CH3)3CN)(N(CH3)2)3(g) → 3/5 Ta2Al(s) + CH3C(CH2)CH3(g) + 3 CH3NCH2(g) + 2 H2(g) + N*", "steps": [{"step": "Ta((CH3)3CN)(N(CH3)2)3(g) → Ta((CH3)3CN)(N(CH3)2)3*", "values": "as above"}, {"step": "Ta((CH3)3CN)(N(CH3)2)3* → Ta((CH3)3CN)(N(CH3)2)2* + N(CH3)2*", "values": "as above"}, {"step": "Ta((CH3)3CN)(N(CH3)2)2* → Ta((CH3)3CN)(N(CH3)2)* + N(CH3)2*", "values": "as above"}, {"step": "Ta((CH3)3CN)(N(CH3)2)* → Ta(N(CH3)2)* + (CH3)3CN*", "values": "as above"}, {"step": "(CH3)3CN* → CH3C(CH2)(CH3)N* + H*", "values": "as above"}, {"step": "CH3C(CH2)(CH3)N* → CH3C(CH2)CH3* + N*", "rev-vdW-DF2": [0.37, 0.74, 6.1, 7.4, 8.4], "r²SCAN+rVV10": [0.37, 0.79, 5.5, 7.0, 8.0], "optB88-vdW": [0.3, 0.69, 6.6, 7.8, 8.7], "RPBE": [0.03, 7.5, 8.6, 9.4], "bonds_at_the_saddle": "C–N 2.31 Å", "log10_prefactor": 13.9}, {"step": "CH3C(CH2)CH3* → CH3C(CH2)CH3(g)", "values": "as above"}, {"step": "Ta(N(CH3)2)* → Ta* + N(CH3)2*", "values": "as above"}, {"step": "N(CH3)2* → CH3NCH2* + H*", "times": "3", "values": "as above"}, {"step": "CH3NCH2* → CH3NCH2(g)", "times": "3", "rev-vdW-DF2": [1.58, 1.58, 1.8, 4.6, 6.5], "r²SCAN+rVV10": [1.65, 1.65, 1.0, 4.0, 6.0], "optB88-vdW": [4.4, 6.4], "RPBE": [0.66, 0.66, 11.6, 12.7, 13.1], "log10_prefactor": 18.5}, {"step": "2 H* → H2*", "times": "2", "rev-vdW-DF2": [-0.18, 0.82, 4.8, 6.3, 7.4], "r²SCAN+rVV10": [0.85, 4.4, 6.0, 7.1], "optB88-vdW": [0.86, 4.4, 5.9, 7.1], "RPBE": [0.8, 5.0, 6.5, 7.5], "bonds_at_the_saddle": "H–H 1.22 Å", "log10_prefactor": 13.5}, {"step": "H2* → H2(g)", "times": "2", "rev-vdW-DF2": [0.06, 0.06, 11.6, 11.5, 11.5], "r²SCAN+rVV10": [0.05, 0.05, 11.6, 11.5, 11.5], "optB88-vdW": [0.07, 0.07, 11.5, 11.4, 11.4], "RPBE": [-0.01, 0.0, 12.3, 12.1, 12.0], "log10_prefactor": 12.0}, {"step": "Ta* → Ta(s)", "values": "as above"}, {"step": "2/5 Al3Ta(s) → 1/5 Ta2Al(s) + Al*", "times": "1/2", "reaction_energy_eV": {"rev-vdW-DF2": 0.61, "r²SCAN+rVV10": 0.75, "optB88-vdW": 0.59}}, {"step": "2 Ta(s) + Al* → Ta2Al(s)", "times": "1/2", "reaction_energy_eV": {"rev-vdW-DF2": -0.96, "r²SCAN+rVV10": -1.23, "optB88-vdW": -0.92, "RPBE": -1.01}}]}, "by_thermodynamics": {"Ta((CH3)3CN)(N(CH3)2)3": {"reaction": "48/13 Al3Ta(s) + Ta((CH3)3CN)(N(CH3)2)3(g) → 23/13 Al4C3(s) + 4 AlN(s) + 61/13 TaC(s) + 27/2 H2(g)", "electronic energy, and free energy at 200, 300 and 400 °C with each gas at 1 bar, in eV": {"rev-vdW-DF2": [-10.73, -20.19, -21.51, -22.87], "r²SCAN+rVV10": [-10.82, -20.27, -21.6, -22.96], "optB88-vdW": [-12.37, -21.82, -23.14, -24.5], "RPBE": [-5.32, -14.77, -16.09, -17.45]}}, "Al(CH3CH(CH2)CH3)3": {"reaction": "45/13 Al3Ta(s) + Al(CH3CH(CH2)CH3)3(g) → 37/13 Al4C3(s) + 45/13 TaC(s) + 27/2 H2(g)", "electronic energy, and free energy at 200, 300 and 400 °C with each gas at 1 bar, in eV": {"rev-vdW-DF2": [0.26, -9.43, -10.81, -12.23], "r²SCAN+rVV10": [0.75, -8.94, -10.32, -11.74], "optB88-vdW": [-1.05, -10.74, -12.12, -13.54], "RPBE": [4.49, -5.2, -6.59, -8.01]}}}, "decomposition_in_the_gas": {"method": "Single points in Gaussian bases in our DFT code, on PBE0-D3(BJ) structures, for the single steps that a search with the learned potential OrbMol-v2 found likeliest. Saddles have transition-state theory's rates, and bonds that break without one a ceiling, from rejoining at every collision. The rates are for 10 Pa of the vapour in 100 Pa of N2, and are forward ones alone, so less is lost where the products rejoin. Surfaces, chains and routes of several steps aren't counted, and can be far faster. Against 5 measured rates of silanes' and aluminium alkyls' eliminations at high pressure, the rates were off by a mean factor of 18.1 in ωB97M-V, 19.8 in PBE0-D3(BJ) and 86.0 in r²SCAN-D4. As free-energy barriers, in ωB97M-V, 8 differences between them of over 0.2 eV (0.68 on average) were 29% off, and 100% had the right sign. So ωB97M-V missed our pass mark (tenfold, with differences under 50% off and 85% right in sign). No transition metal's rate was checked, nor the slowing at low pressure. These rates aren't in the simulation.", "Ta((CH3)3CN)(N(CH3)2)3": {"fastest_at_400_°C": "Ta((CH3)3CN)(N(CH3)2)3 → Ta((CH3)3CN)(CH3NCH2)(N(CH3)2) + HN(CH3)2", "log10 of a ceiling on the calculated channels' forward rate per second at 200, 300 and 400 °C": {"ωB97M-V": [-7.6, -3.8, -0.8], "PBE0-D3(BJ)": [-8.4, -4.2, -0.8], "r²SCAN-D4": [-7.3, -3.5, -0.3], "ωB97M(2)": [-7.4, -3.7, -0.9]}}, "Al(CH3CH(CH2)CH3)3": {"fastest_at_400_°C": "Al(CH3CH(CH2)CH3)3 → AlH(CH3CH(CH2)CH3)2 + CH3C(CH2)CH3", "doubts": ["Some of these results are doubtful; see the notes after them."], "log10 of the calculated channels' forward rate per second at 200, 300 and 400 °C": {"ωB97M-V": [1.4, 3.6, 5.1], "PBE0-D3(BJ)": [2.2, 4.3, 5.7], "r²SCAN-D4": [3.6, 5.4, 6.4], "ωB97M(2)": [1.1, 3.3, 4.9], "CCSD(T)": [1.1, 3.3, 4.9]}, "notes_on_the_results": {"doubts": ["This molecule is one of the check's. At 140 °C and high pressure, ωB97M-V's rate for single molecules is 280 times too fast."]}}}}, "simulated_growth": {"about": "Simulated every 25 °C. Growth is the metal's atoms a nm² in the last cycle, and counts from 0.15. It's unlimited, as in chemical vapour deposition, if it's over 30 or if a dose of the precursor by itself still deposits over a quarter as much after 200 to 1,900 s of it, on the shared steps, which lack any traps or routes that this cycle's add. That deposit may then still be changing, by tenfold or more. What one reactant deposits otherwise is named at about that share, and etching is a net loss of the metal. Such rates assume an endless supply of gas. Self-limited growth needn't be saturated, since the cycle may clear the residues that stop a reactant by itself. A window is where growth is self-limited, the metal's share of the deposit is within 9 at.% of the film's, the precursor doesn't go on depositing with its residues, and no foreign solid is named. One is named only if it's favoured at the end of every dose (in unlimited growth, of the precursor's), among the elements and the incomplete set of compounds, nearly all binary, that were calculated. The face also has to hold over one atom a nm² of each of its foreign elements, even if only in whole ligands, so a solid may be favoured within a window too. Of several, the one that gains most for each of its atoms is named, though another may be more stable. All four functionals put every checked deposition from a halide, a carbonyl or RuO4 too far uphill, by about half of its enthalpy's mean size, so a lack of growth, or etching, may be false even where they agree.", "doubt": "Any metal from the precursor by itself grows at this compound face's rates, though it would soon cover the face, so such growth may be false. The precursor's carbon has no sink in the model's main runs, so any that stays shuts the face, and limits the growth by assumption. A lack of deposition by the precursor alone, or a window's upper end, is therefore no sign that it's stable. In the other limit, if its carbon can also become graphite with no barrier, which may be too easy, the precursor alone first goes on depositing at 350 °C in rev-vdW-DF2. Only bare C atoms and chains become graphite, so any other fragments can jam the face, and delay that by over 100 K. Near or below the simulated amounts of H*, DFT's layers rebuild the face or react, so their saturation is unsure, and a real face may go on reacting.", "rev-vdW-DF2": {"°C": [100, 150, 200, 250, 350, 400], "Ta in a cycle": [0, 0, 0, 3.1], "Al in a cycle": [0.036, 23, 7000000], "Ta from the precursor alone, with no sink for its carbon": [0, 0, 0, 0, 0.028, 0.1, 0.086], "the same if its residues can form solids": [0, 0, 0, 0, 0.029, 0.021], "Ta from the precursor alone, if its residues can form solids, and its carbon graphite, with no barrier": [0, 0, 0, 0, 0.029, 3.1], "atoms from Al(CH3CH(CH2)CH3)3 alone, in one dose after a long exposure of the clean face": [33, 1100, 17000, 170000, 1000000, 4600000, 7000000], "still_changing_in_the_last_cycle": "100 to 225 °C", "C left in broken ligands by its first dose": [0, 0.01, 0.36, 0.022, 0.036], "at_125_°C_where_the_cycles_give_no_growth": {"left_on_each_nm2": {"Al*": 17, "H*": 5.6, "Ta((CH3)3CN)(N(CH3)2)*": 1.8, "Al(CH3CH(CH2)CH3)(N(CH3)2)*": 0.25}, "most_limiting_step": "Ta((CH3)3CN)(N(CH3)2)* → Ta(N(CH3)2)* + (CH3)3CN*, in the dose and purge of Al(CH3CH(CH2)CH3)3. Its barrier on the bare face is 1.75 eV. Made ten times faster both ways, it raises the growth a few cycles later from 8.8e-08 to 6.3e-07, the most of 22 tried that pile up no residue. Over the last 20 of 200 more cycles the mean growth is 4.9e-07 with that haste, and 9.2e-08 without."}}, "r²SCAN+rVV10": {"°C": [100, 150, 200, 250, 350, 400], "Ta in a cycle": [0, 0, 0, 2.0], "Al in a cycle": [0, 0.092, 28, 3600000], "Ta from the precursor alone, with no sink for its carbon": [0, 0, 0, 0, 0, 0.028, 0.018], "Ta from the precursor alone, if its residues can form solids, and its carbon graphite, with no barrier": [0, 0, 0, 0, 0], "atoms from Al(CH3CH(CH2)CH3)3 alone, in one dose after a long exposure of the clean face": [5.8, 200, 3700, 39000, 270000, 1400000, 3900000], "still_changing_in_the_last_cycle": "150 to 200 °C", "C left in broken ligands by its first dose": [0, 0, 0.05, 0.028, 0.018], "at_150_°C_where_the_cycles_give_no_growth": {"left_on_each_nm2": {"Al*": 15, "H*": 3.7, "Ta((CH3)3CN)(N(CH3)2)*": 1.9, "Al(CH3CH(CH2)CH3)(N(CH3)2)*": 0.35}, "most_limiting_step": "Ta((CH3)3CN)* → Ta* + (CH3)3CN*, in the dose and purge of Al(CH3CH(CH2)CH3)3. Its barrier on the bare face is 1.48 eV. Made ten times faster both ways, it raises the growth a few cycles later from 4.2e-07 to 3.9e-06, the most of 20 tried that pile up no residue. Over the last 20 of 200 more cycles the mean growth is 3e-05 with that haste, and 3e-06 without. It makes a bare adatom, which real growth may not need."}}, "optB88-vdW": {"°C": [100, 150, 200, 250, 350, 400], "Ta in a cycle": [0, 0, 0, 1.9, 2.8], "Al in a cycle": [0.013, 26, 7100000], "Ta from the precursor alone, with no sink for its carbon": [0, 0, 0, 0.007, 0.012, 0.028, 0.14], "the same if its residues can form solids": [0, 0, 0, 0.007, 0.014, 0.12, 0.36], "Ta from the precursor alone, if its residues can form solids, and its carbon graphite, with no barrier": [0, 0, 0, 0.007, 0.014, 0.14, 1.5], "atoms from Al(CH3CH(CH2)CH3)3 alone, in one dose after a long exposure of the clean face": [34, 1100, 18000, 170000, 1100000, 5500000, 7100000], "still_changing_in_the_last_cycle": "125 to 225 °C", "C left in broken ligands by its first dose": [0, 0.074, 0.24, 0.025, 0.085], "at_125_°C_where_the_cycles_give_no_growth": {"left_on_each_nm2": {"Al*": 17, "H*": 5.1, "Ta((CH3)3CN)(N(CH3)2)*": 1.4, "Ta((CH3)3CN)*": 0.72}, "most_limiting_step": "Ta((CH3)3CN)(N(CH3)2)* → Ta(N(CH3)2)* + (CH3)3CN*, in the dose and purge of Al(CH3CH(CH2)CH3)3. Its barrier on the bare face is 1.72 eV. Made ten times faster both ways, it raises the growth a few cycles later from 1.8e-07 to 1.1e-06, the most of 23 tried that pile up no residue. Over the last 20 of 200 more cycles the mean growth is 5.9e-07 with that haste, and 1.4e-07 without."}}, "RPBE": {"outcomes": {"50 to 650 °C": "no growth of Al3Ta"}, "°C": [100, 150, 200, 250, 350, 400], "Ta in a cycle": [0, 0, 0, 0, 0, 0, 0], "Al in a cycle": [0, 0, 0, 0, 0, 0, 0], "Ta from the precursor alone, with no sink for its carbon": [0, 0, 0, 0, 0, 0, 0], "Ta from the precursor alone, if its residues can form solids, and its carbon graphite, with no barrier": [0, 0, 0, 0, 0, 0, 0], "C left in broken ligands by its first dose": [0, 0, 0, 0, 0, 0, 0], "at_400_°C_where_the_cycles_give_no_growth": {"left_on_each_nm2": {"Al*": 0.32}}}, "rev-vdW-DF2, if every adsorbate crowds every other": {"50 °C": "no growth of Al3Ta", "75 °C": "no growth of Al3Ta, with solid AlN favoured", "100 to 300 °C": "no growth of Al3Ta, with solid AlN favoured; the co-reactant by itself, from the clean face, goes on depositing its own metal", "325 °C": "the cycles deposit an excess of the co-reactant's metal, with solid AlN favoured; the co-reactant by itself, from the clean face, goes on depositing its own metal", "350 °C": "the cycles deposit an excess of the co-reactant's metal, with solid AlN favoured; the co-reactant by itself, from the clean face, goes on depositing its own metal; the precursor by itself deposits more if its residues can form TaN", "375 °C": "unlimited growth, off the film's composition, with solid AlN favoured; the co-reactant by itself, from the clean face, goes on depositing its own metal; the precursor by itself deposits more if its residues can form TaN", "400 to 450 °C": "the cycles deposit an excess of the co-reactant's metal, off the film's composition, with solid AlN favoured; the co-reactant by itself, from the clean face, goes on depositing its own metal", "475 to 500 °C": "the cycles deposit an excess of the co-reactant's metal, off the film's composition; the co-reactant by itself, from the clean face, goes on depositing its own metal", "525 °C": "the cycles deposit an excess of the co-reactant's metal, off the film's composition; a dose converts or removes nearly all of the main solid within reach, so the amounts may depend on that assumed depth; the co-reactant by itself, from the clean face, goes on depositing its own metal", "550 °C": "unlimited growth, off the film's composition, with solid AlN favoured; a dose converts or removes nearly all of the main solid within reach, so the amounts may depend on that assumed depth; the co-reactant by itself, from the clean face, goes on depositing its own metal", "575 to 600 °C": "unlimited growth, off the film's composition, with solid TaC favoured; a dose converts or removes nearly all of the main solid within reach, so the amounts may depend on that assumed depth; the co-reactant by itself, from the clean face, goes on depositing its own metal; the precursor by itself deposits more if its residues can form TaN", "625 to 650 °C": "unlimited growth, with solid TaC favoured; a dose converts or removes nearly all of the main solid within reach, so the amounts may depend on that assumed depth; the co-reactant by itself, from the clean face, goes on depositing its own metal; the precursor by itself deposits more if its residues can form TaN"}}, "one_simulated_cycle": {"about": "Only the largest amounts are given.", "doses": [{"dose": "Ta((CH3)3CN)(N(CH3)2)3", "gases_given_off_less_taken_up": {"CH3NCH2(g)": 0.18}, "left_after_its_purge": {"Al*": 17, "Ta((CH3)3CN)(N(CH3)2)*": 1.7, "(CH3)3CN*": 0.16}, "change_in_solids": {"Al(s)": -0.31, "Al3Ta(s)": 0.1}}, {"dose": "Al(CH3CH(CH2)CH3)3", "gases_given_off_less_taken_up": {"CH3C(CH2)CH3(g)": 920000, "H2(g)": 460000, "CH3CH(CH3)CH3(g)": 1700, "Al(CH3CH(CH2)CH3)2(N(CH3)2)(g)": 0.65, "NH3(g)": 0.006}, "left_after_its_purge": {"Al*": 17, "Ta((CH3)3CN)(N(CH3)2)*": 1.0, "Ta((CH3)3CN)*": 0.3, "Ta(CH3C(CH2)(CH3)N)*": 0.24, "(CH3)3CN*": 0.052}, "change_in_solids": {"Al3Ta(s)": 0.18}}]}, "simulated_window_up_to_400_°C": {"rev-vdW-DF2": "none", "r²SCAN+rVV10": "none", "optB88-vdW": "none", "RPBE": "none", "agreement": "No functional has one.", "rev-vdW-DF2, if every adsorbate crowds every other": "none"}}